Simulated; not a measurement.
{"title": "Co-reactant's ligand exchange, on α-cristobalite SiO₂(101) with 4.9 single silanols per nm²: first SiH(NMe₂)₃ binds at O–H and loses NMe₂ as HNMe₂; and in this step H₂ replaces the grafted group's NMe₂ with H, releasing HNMe₂", "sort": "co-reactant's ligand exchange", "process": "Steps of this sort occur in a co-reactant's half-cycle of atomic layer deposition. These molecules and this surface are one of many combinations that were calculated for comparison, and need not be a working process.", "equation": "O–SiH(NMe₂)₂* + H₂ → O–SiH₂(NMe₂)* + HNMe₂", "notation": "A star marks what is bound to the surface. The atoms before a grafted atom count the surface's hydrogens that its ligands have taken, and it may be bonded to more. NMe₂ is dimethylamido.", "surface": "α-cristobalite SiO₂(101) with 4.9 single silanols per nm², carrying the product of O–H* + SiH(NMe₂)₃ → O–SiH(NMe₂)₂* + HNMe₂. Its Si atom is bonded to one O of the face's own", "molecules": ["SiH(NMe₂)₃, tris(dimethylamino)silane (3DMAS)", "H₂, hydrogen", "HNMe₂, dimethylamine"], "series": [{"series": "on α-cristobalite SiO₂(101) with 4.9 single silanols per nm²: first SiHL₃ binds at O–H and loses L as HL; and in this step H₂ replaces the grafted group's L with H, releasing HL", "what_changes": "the ligand L", "here": "NMe₂"}, {"series": "on α-cristobalite SiO₂(101) with 4.9 single silanols per nm²: first a precursor of Si binds at O–H and loses NMe₂ as HNMe₂; and in this step H₂ replaces the grafted group's NMe₂ with H, releasing HNMe₂", "what_changes": "the rest of the precursor", "here": "SiH(NMe₂)₃"}, {"series": "on α-cristobalite SiO₂(101) with 4.9 single silanols per nm²: first SiH(NMe₂)₃ binds at O–H and loses NMe₂ as HNMe₂; and in this step HY replaces the grafted group's NMe₂ with Y, releasing HNMe₂", "what_changes": "the molecule HY", "here": "H₂"}], "method": {"slab": "The slab was cut from the bulk crystal, with two sheets of tetrahedra. Its lowest layers are held at the bulk's places, and their cut bonds are capped with H. Its top was annealed with the learned potential PET-MAD-S 1.6, and r²SCAN+rVV10 then chose among several forms. The cell has r²SCAN+rVV10's own lattice constants. For this record DFT relaxed all but the 40 held atoms of the slab's 131 (Si₃₃C₄H₂₈N₂O₆₄), in a periodic cell of 12.86 by 12.86 Å at 99° (1.63 nm²) that is 25 Å high. Any DFT that went into making the slab beforehand, as for its lattice constants, was done in our DFT code, another plane-wave PAW code.", "dft": "Plane-wave PAW DFT in VASP 6.6.1, with a cutoff of 500 eV, the Γ point alone, Gaussian smearing of 0.01 eV and a dipole correction. Each gas is one molecule in a box, at the same cutoff. The PAW datasets are VASP's C_GW_new, H_GW, N_GW_new, O_GW_new and Si, whose projectors are applied in real space on slabs. Structures were converged on r²SCAN+rVV10's own forces, to 0.03 eV/Å unless a doubt says otherwise, by our optimiser, in which a learned potential only chooses the next point. Each energy is then a single point from a fresh start, with its total moment held at a whole number. Where a closed shell on a slab had orbitals that polarise easily, or a narrow gap, a start with opposed moments was tried too, and a triplet if that won, if the gap was narrow or, in r²SCAN+rVV10, if one atom had filled and empty levels close together. A molecule with a small gap was tried at other total moments. Other methods began from r²SCAN+rVV10's moments, and on a slab kept an open shell's total. The lowest state is given, and that search can miss a lower one. The values in HSE06-D3(BJ), rev-vdW-DF2 and RPBE are such single points on r²SCAN+rVV10's structures, and not those methods' own minima or saddles. RPBE has no dispersion term, so can put a state that dispersion binds, as it does a large adsorbed molecule, far too high. Short launches in RPBE start each run, seed its spins, and print the charges of r²SCAN+rVV10's orbitals, which they then hold still. Their energies and forces, of which VASP can warn, aren't used.", "search": "Paths were searched with the potential PET-MAD (PET-MAD-S 1.6, learned from r²SCAN without spin), with D3(BJ) added. From 2 choices of reacting atoms it relaxed 227 poses with the bonds half made, tried to climb from 12 of them to saddles, and drove the bonds from 20 other starts, and found 32 paths, repeats included. A second learned potential made 123 further searches for saddles and relaxed 200 poses of the adsorbed gas. 6 of the lowest paths were then tried in DFT. The record gives one that runs downhill from the gas if there is one, and otherwise the lowest, preferring those without side reactions. Each saddle has a negative curvature in DFT, and was followed down on both sides. A lower path, or another reaction altogether, may exist. Any barrier between the gas and the path's start wasn't searched for in DFT.", "clusters": "A value “on a cluster” is the slab's in HSE06-D3(BJ), plus the named method's less HSE06-D3(BJ)'s on C2H12N2OSi, which is cut from each structure around the reacting atoms, with H on its 3 cut bonds. A gas is its own cluster. Those runs are PySCF's, all-electron and scalar-relativistic (X2C), with density fitting and no counterpoise correction. The functionals are in x2c-TZVPPall with added diffuse functions, and the VV10 and rVV10 terms are evaluated on densities that were converged without them. CCSD(T) is on restricted Hartree–Fock orbitals in x2c-TZVPPall, with a frozen core, and without the empty natural orbitals that MP2 and HSE06 hardly fill. MP2 adds those orbitals and the step to x2c-QZVPPall with diffuse functions, without extrapolating. Whatever the cluster leaves out, such as most of a molecule's binding by dispersion, stays the hybrid's. As a test of the cut, the change from r²SCAN+rVV10 to HSE06-D3(BJ) in the barrier differs by 0.03 eV between cluster and slab, or 2% of that value. In six other cases, ωB97M-V's values on a cluster lay a mean 0.07 eV (6%) from its values on the whole slab in our DFT code, mostly binding more, and 0.19 eV (25%) for one adsorption.", "zero_point_terms": "They are harmonic, from the vibrations of 15 atoms at and around the reacting bonds, with all the others held. Each is for r²SCAN+rVV10's own states, and needn't suit a method whose value is between others. DFT's are from central differences of 0.03 Å, which soften the turning of an X–H, so that a free H₂'s or HF's reads up to about 200i cm⁻¹. "}, "known_errors": ["This sort of step missed our check against measurements. Against 4 measured apparent activation energies, of silanes with silica's OH and of water with Al–CH₃, with zero-point terms added, r²SCAN+rVV10 was off by 0.27 eV on average (31% of their mean size), and too low in 2. On the same structures the error was 0.26 eV (30%) in HSE06-D3(BJ), 0.28 eV (33%) in rev-vdW-DF2, 0.48 eV (56%) in RPBE. Of 5 differences over 0.3 eV between those cases, r²SCAN+rVV10 had the right sign in 3, and was off by 0.45 eV (55%) on average. One reference was measured in supercritical CO₂, and one is our slope through two measured rates. No barrier of a metal precursor, or on a nitride, was checked. As a rough test of energies, one molecule's ligand exchanges in r²SCAN+rVV10 released this share of a whole cycle's measured heat, which includes the film's condensation: 72% for Al₂O₃. These checks, and any counts of repeated searches, are from calculations in our DFT code, another code. On our DFT code's structures for 81 cases, VASP's barriers and energies differed from that code's by a mean 0.016 eV in r²SCAN+rVV10 (1.4% of their mean size), by 0.009 eV or less in HSE06-D3(BJ) and RPBE (under 1%), and by 0.031 eV in rev-vdW-DF2 (3%). In the 38 quickest of 64 cases that were repeated whole, r²SCAN+rVV10's values differed by a median 0.013 eV (1%). But three of those searches ended with another path or site, and had values up to fourfold, or 1.5 eV, apart.", "In 97 random steps of this kind, searched with one potential, a second search with twice the tries found a path more than 0.1 eV lower, or one with no barrier, in 16, where barriers averaged 0.9 eV. Three slower ones hadn't ended, and neither search can find a mechanism that wasn't among its routes.", "In our DFT code, a finer k-mesh moved barriers and reaction energies by under 0.01 eV on average (under 1%), and by 0.17 eV at most.", "Energies are electronic ones, extrapolated to no smearing, with no zero-point, thermal or entropy terms and no spin–orbit coupling. They hold for this slab and coverage, and the slab's size wasn't varied for this case."], "reacting_bonds": {"site_and_mechanism": "at the grafted Si, with the molecule's hydrogen going straight to the NMe₂", "bonds_to_form": ["H133–N124", "Si112–H132"], "bonds_to_break": ["H132–H133"], "bonds_free_to_break_or_stay": ["Si112–N124"]}, "outcome": "One saddle was found on the path.", "values": [{"quantity": "barrier", "definition": "The energy of the saddle less that of the adsorbed complex. The path itself starts 0.20 eV above the latter, and no barrier between those two was calculated.", "eV": {"r²SCAN+rVV10": 1.49, "CCSD(T) on a cluster": 1.64, "HSE06-D3(BJ)": 1.5, "rev-vdW-DF2": 1.54, "RPBE": 1.65, "ωB97M-V on a cluster": 1.53}, "agreement": "The slab's 3 methods with dispersion span 0.05 eV, or 3% of r²SCAN+rVV10's value.", "zero_point_term_to_add_eV": {"r²SCAN+rVV10": 0.23}}, {"quantity": "saddle's energy from the gas", "definition": "The energy of the saddle less that of the reactants apart. It's negative where the saddle lies below the gas's level.", "eV": {"r²SCAN+rVV10": 1.41, "CCSD(T) on a cluster": 1.54, "HSE06-D3(BJ)": 1.4, "rev-vdW-DF2": 1.44, "RPBE": 1.68, "ωB97M-V on a cluster": 1.43}, "agreement": "The slab's 3 methods with dispersion agree on the sign, and span 0.04 eV, or 3% of r²SCAN+rVV10's value. RPBE, without dispersion, has the same sign as r²SCAN+rVV10.", "zero_point_term_to_add_eV": {"r²SCAN+rVV10": 0.27}}, {"quantity": "reverse barrier", "definition": "The energy of the saddle less that of the path's end.", "eV": {"r²SCAN+rVV10": 0.91, "CCSD(T) on a cluster": 1.09, "HSE06-D3(BJ)": 1.01, "rev-vdW-DF2": 0.9, "RPBE": 1.22, "ωB97M-V on a cluster": 1.01}, "agreement": "The slab's 3 methods with dispersion span 0.11 eV, or 12% of r²SCAN+rVV10's value.", "zero_point_term_to_add_eV": {"r²SCAN+rVV10": 0.01}}, {"quantity": "largest rise", "definition": "Each method's own largest rise from one state to a later one, between the reactants and the products, among the states that it calculated. In r²SCAN+rVV10 it's from the adsorbed complex to the saddle.", "eV": {"r²SCAN+rVV10": 1.49, "CCSD(T) on a cluster": 1.64, "HSE06-D3(BJ)": 1.5, "rev-vdW-DF2": 1.54, "RPBE": 1.68, "ωB97M-V on a cluster": 1.53}, "agreement": "The slab's 3 methods with dispersion span 0.05 eV, or 3% of r²SCAN+rVV10's value.", "zero_point_term_to_add_eV": {"r²SCAN+rVV10": 0.23}}, {"quantity": "adsorption energy", "definition": "The energy of the adsorbed complex less that of the reactants apart. It's negative where the gas binds, before it reacts. Only places near the reacting sites were searched.", "eV": {"r²SCAN+rVV10": -0.08, "CCSD(T) on a cluster": -0.1, "HSE06-D3(BJ)": -0.1, "rev-vdW-DF2": -0.09, "RPBE": 0.03, "ωB97M-V on a cluster": -0.09}, "agreement": "The slab's 3 methods with dispersion agree on the sign, and span 0.02 eV.", "zero_point_term_to_add_eV": {"r²SCAN+rVV10": 0.04}}, {"quantity": "reaction energy", "definition": "The energy of the products apart less that of the reactants apart. It's negative where the step releases energy. The surface after was relaxed from this path's end, and may not be in its lowest form.", "eV": {"r²SCAN+rVV10": 1.05, "CCSD(T) on a cluster": 0.98, "HSE06-D3(BJ)": 0.91, "rev-vdW-DF2": 1.03, "RPBE": 0.23, "ωB97M-V on a cluster": 0.96}, "agreement": "The slab's 3 methods with dispersion agree on the sign, and span 0.14 eV, or 13% of r²SCAN+rVV10's value. RPBE, without dispersion, has the same sign as r²SCAN+rVV10.", "zero_point_term_to_add_eV": {"r²SCAN+rVV10": 0.21}}, {"quantity": "reaction energy to the lowest product found", "definition": "The same equation's energy, to the lowest product of a separate search over sites and conformers, which a learned potential proposed and DFT relaxed. No path to that product was calculated. This case's series take this value. Its route or site, before it relaxed: at the grafted Si, with the molecule's hydrogen going straight to the NMe₂. In it Si112 is bonded to H132, H113, O104 and N115; H132 is bonded to Si112.", "eV": {"r²SCAN+rVV10": 0.73, "HSE06-D3(BJ)": 0.64, "rev-vdW-DF2": 0.7, "RPBE": 0.14}, "agreement": "The slab's 3 methods with dispersion agree on the sign, and span 0.09 eV, or 12% of r²SCAN+rVV10's value. RPBE, without dispersion, has the same sign as r²SCAN+rVV10."}, {"quantity": "reaction energy before anything leaves", "definition": "The energy of the path's end less that of the reactants apart.", "eV": {"r²SCAN+rVV10": 0.5, "CCSD(T) on a cluster": 0.45, "HSE06-D3(BJ)": 0.39, "rev-vdW-DF2": 0.54, "RPBE": 0.46, "ωB97M-V on a cluster": 0.42}, "agreement": "The slab's 3 methods with dispersion agree on the sign, and span 0.15 eV, or 30% of r²SCAN+rVV10's value. RPBE, without dispersion, has the same sign as r²SCAN+rVV10.", "zero_point_term_to_add_eV": {"r²SCAN+rVV10": 0.27}}, {"quantity": "desorption energy of what leaves", "definition": "The energy of the products apart less that of the path's end. It includes the surface's relaxation afterwards, and no barrier to it was searched for.", "eV": {"r²SCAN+rVV10": 0.54, "CCSD(T) on a cluster": 0.53, "HSE06-D3(BJ)": 0.53, "rev-vdW-DF2": 0.5, "RPBE": -0.23, "ωB97M-V on a cluster": 0.55}, "agreement": "The slab's 3 methods with dispersion agree on the sign, and span 0.04 eV, or 7% of r²SCAN+rVV10's value. RPBE, without dispersion, has the opposite sign to r²SCAN+rVV10.", "zero_point_term_to_add_eV": {"r²SCAN+rVV10": -0.06}}], "notes": ["No rate is given, since the barrier or the vibrations that were calculated don't support one.", "HSE06-D3(BJ)'s exact exchange is on VASP's coarser grid (PRECFOCK = Fast). "], "states": {"about": "All of these are r²SCAN+rVV10's, unless a key names another method. An atom's number is its place in the cell, and a bonded neighbour is any atom within about 1.3 times the sum of the covalent radii, which at a saddle can be a mere contact. Energies count from the surface before the step, with any arriving gas far away. An imaginary wavenumber is from DFT's curvature along a direction that the optimiser's model gave, so its size is roughly a lower limit. Stiff vibrations are the harmonic ones above 1300 cm⁻¹, of the atoms around the reacting bonds alone. A slab's gap and edges are those of the whole thin slab at its k-points, surface states and underside included, so they aren't the material's own. Where a molecule has no bound empty level, its LUMO is a state of its box. The dipole is the whole cell's, and is positive where its positive end is on top. Bader's charges are from VASP's smooth valence density, in basins that critic2 found, and in tests lay up to 0.23 e from those of our DFT code (about 6% of Si's, and 10% of H's). ", "in_order": [{"state": "the surface before the step", "is": "a minimum", "lengths_Å": {"Si112–N124": 1.69}, "bonded_neighbours_Å": {"Si112": "H113 1.48, O104 1.63, N124 1.69, N115 1.76", "N124": "C123 1.45, C125 1.45, Si112 1.69"}, "bader_charges_e": {"Si112": 3.01, "N124": -1.58}, "gap_eV": {"r²SCAN+rVV10": 4.43, "HSE06-D3(BJ)": 5.27}, "band_edges_from_the_vacuum_eV": {"r²SCAN+rVV10": {"highest_filled": -5.45, "lowest_empty": -1.02}, "HSE06-D3(BJ)": {"highest_filled": -6.13, "lowest_empty": -0.86}}, "dipole_e_Å": 0.43}, {"state": "the arriving gas", "is": "a molecule of H₂", "lengths_Å": {"H132–H133": 0.74}, "stiff_vibrations_per_cm": [4388], "bonded_neighbours_Å": {"H132": "H133 0.74", "H133": "H132 0.74"}, "bader_charges_e": {"H132": 0.0, "H133": 0.0}, "homo_lumo_gap_eV": {"r²SCAN+rVV10": 10.86, "HSE06-D3(BJ)": 11.46}}, {"state": "the adsorbed complex", "is": "a minimum off the path, the lowest that was found with the gas whole, which may lie at another site", "energy_eV": -0.08, "lengths_Å": {"H132–H133": 0.75, "H132–O85": 2.79, "H132–N124": 2.92}, "bonded_neighbours_Å": {"O85": "Si61 1.61, Si81 1.62", "N124": "C123 1.45, C125 1.45, Si112 1.69", "H132": "H133 0.75", "H133": "H132 0.75"}, "bader_charges_e": {"O85": -1.62, "N124": -1.59, "H132": 0.0, "H133": 0.0, "sum over the atoms from the gas": 0.0}, "gap_eV": {"r²SCAN+rVV10": 4.48, "HSE06-D3(BJ)": 5.33}, "dipole_e_Å": 0.42}, {"state": "the path's start", "is": "a minimum", "energy_eV": 0.12, "lengths_Å": {"H133–N124": 2.53, "Si112–H132": 4.14, "H132–H133": 0.75, "Si112–N124": 1.71}}, {"state": "the saddle", "is": "a saddle", "energy_eV": 1.41, "lengths_Å": {"H133–N124": 1.02, "Si112–H132": 2.37, "H132–H133": 1.94, "Si112–N124": 1.91}, "angles_deg": {"H132–H133–N124": 104, "Si112–N124–H133": 105, "H133–H132–Si112": 67, "N124–Si112–H132": 67}, "imaginary_wavenumber_per_cm": 207, "bonded_neighbours_Å": {"Si112": "H113 1.48, O104 1.62, N115 1.68, N124 1.91", "N124": "H133 1.02, C123 1.49, C125 1.49, Si112 1.91", "H132": "none", "H133": "N124 1.02"}, "bader_charges_e": {"Si112": 2.97, "N124": -1.4, "H132": -0.55, "H133": 0.5}, "gap_eV": {"r²SCAN+rVV10": 4.4, "HSE06-D3(BJ)": 4.97}, "dipole_e_Å": 0.68}, {"state": "the path's end", "is": "a minimum", "energy_eV": 0.5, "lengths_Å": {"H133–N124": 1.02, "Si112–H132": 1.48, "H132–H133": 3.35, "Si112–N124": 2.96}, "bonded_neighbours_Å": {"Si112": "H113 1.47, H132 1.48, O104 1.65, N115 1.71", "N124": "H133 1.02, C123 1.46, C125 1.46", "H132": "Si112 1.48", "H133": "N124 1.02"}, "bader_charges_e": {"Si112": 2.9, "N124": -1.18, "H132": -0.66, "H133": 0.43}, "gap_eV": {"r²SCAN+rVV10": 4.02, "HSE06-D3(BJ)": 4.89}, "dipole_e_Å": 0.11}, {"state": "the surface after the step", "is": "a minimum", "lengths_Å": {"Si112–H132": 1.49}, "stiff_vibrations_per_cm": [2198, 2238], "bonded_neighbours_Å": {"Si112": "H113 1.48, H132 1.49, O104 1.64, N115 1.70", "H132": "Si112 1.49"}, "bader_charges_e": {"Si112": 2.9, "H132": -0.67}, "gap_eV": {"r²SCAN+rVV10": 4.38, "HSE06-D3(BJ)": 5.22}, "band_edges_from_the_vacuum_eV": {"r²SCAN+rVV10": {"highest_filled": -5.68, "lowest_empty": -1.31}, "HSE06-D3(BJ)": {"highest_filled": -6.38, "lowest_empty": -1.16}}, "dipole_e_Å": 0.18}, {"state": "the leaving gas", "is": "a molecule of C₂H₇N", "lengths_Å": {"H133–N124": 1.01}, "bonded_neighbours_Å": {"N124": "H133 1.01, C123 1.45, C125 1.45", "H133": "N124 1.01"}, "bader_charges_e": {"N124": -1.14, "H133": 0.39}, "homo_lumo_gap_eV": {"r²SCAN+rVV10": 5.13, "HSE06-D3(BJ)": 5.61}}]}, "structures": {"about": "Positions in Å of the reacting groups and the atoms that hold them, with the vacuum along +z. The slab is periodic in its plane, so two bonded atoms may be printed a cell apart. The minima and saddles are r²SCAN+rVV10's.", "the path's start": "O104 4.77 11.64 14.15; Si112 5.59 11.31 15.54; H113 7.04 11.33 15.27; N115 5.21 9.70 16.00; C123 5.16 12.24 18.10; N124 5.01 12.46 16.67; C125 4.87 13.87 16.33; H126 5.29 11.17 18.31; H127 4.26 12.58 18.63; H128 6.02 12.78 18.51; H129 5.76 14.45 16.63; H130 4.72 14.00 15.26; H131 4.00 14.30 16.85; H132 1.74 12.43 16.57; H133 2.48 12.39 16.57", "the saddle": "O104 4.86 11.89 14.31; Si112 4.52 12.55 15.75; H113 5.78 12.90 16.45; N115 3.73 11.54 16.85; C123 3.20 14.85 16.63; N124 4.05 14.39 15.50; C125 5.22 15.28 15.30; H126 2.33 14.20 16.70; H127 2.88 15.88 16.44; H128 3.79 14.81 17.54; H129 5.81 15.31 16.21; H130 5.83 14.90 14.48; H131 4.86 16.29 15.06; H132 2.35 12.82 14.84; H133 3.46 14.40 14.66", "the path's end": "O104 4.90 11.62 14.26; Si112 4.39 11.90 15.81; H113 5.52 12.42 16.60; N115 3.94 10.44 16.59; C123 4.08 15.48 15.99; N124 5.04 14.72 15.21; C125 6.40 14.90 15.71; H126 3.08 15.40 15.55; H127 4.34 16.55 16.07; H128 4.04 15.07 17.00; H129 6.46 14.49 16.72; H130 7.10 14.36 15.07; H131 6.70 15.96 15.76; H132 3.14 12.70 15.79; H133 4.99 15.02 14.24"}, "run_times": ["search for the lowest product with the learned potential PET-MAD and D3(BJ), 2 runs (133 to 141 atoms): 685 to 885 s each on 16 vCPUs (AMD EPYC).", "first guesses at the step's saddles with the learned potential PET-MAD and D3(BJ), 2 runs (133 to 141 atoms): 410 to 659 s each on 16 vCPUs (AMD EPYC, Intel Xeon).", "relaxations with a learned potential, and not DFT, 3 runs (123 to 133 atoms): 23 to 60 s each on one shared H100.", "checks of the proposed structures with the learned potential PET-MAD and D3(BJ), 3 runs (133 to 141 atoms): 57 to 385 s each on 8 vCPUs (AMD EPYC, Intel Xeon).", "search for the step's paths with the learned potential PET-MAD and D3(BJ) (133 atoms): 3,671 s on 16 vCPUs (AMD EPYC).", "searches for saddles and their ends with a learned potential, and not DFT, 3 runs (133 atoms): 4 to 104 s each on one shared H100.", "single points of a molecule or a capped cluster in HSE06-D3(BJ), ωB97M-V, r²SCAN+rVV10, in a triple-zeta basis, in PySCF, 7 runs (2 to 18 atoms): 5 to 76 s each on 8 vCPUs (AMD EPYC, Intel Xeon).", "CCSD(T) of a molecule or a capped cluster in a triple-zeta basis, with MP2 in a quadruple-zeta one, in PySCF, 7 runs (2 to 18 atoms): 5 to 183 s each on 8 vCPUs (AMD EPYC, Intel Xeon)."]}